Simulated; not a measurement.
{"formula": "SnF2", "space_group": "P4_12_12", "property": "point defect", "of": {"defect": "Sn vacancy"}, "method": {"name": "r²SCAN supercell at one k-point, searched from several starting structures in PBEsol, corrected for its size, and set against HSE06's band edges", "program": "VASP 6.6.1, with our DFT code for the band edges and the permittivity, and pydefect 0.10.1 for the correction"}, "notes": ["Charges from +2 to −2 were calculated, in a supercell of 48 atoms whose images lie 10.1 Å apart. There, at one mean-value k-point, away from Γ, VASP relaxed 14 defect structures with PBEsol, and then, with r²SCAN, the best at each charge that the defect held. A relaxation stops, often at its first step in the second functional, once it is predicted to gain under 4 meV more in the first or 8 meV in the second, and that gain is counted. One that runs out of steps may have up to 50 meV left. The size correction (after Kumagai and Oba) uses a static permittivity of 12.8 to 14.9 by axis.", "The band edges are HSE06's, by our DFT code, 4.2 eV apart. Aligned by the mean electrostatic potential, HSE06's valence-band top lies 0.31 eV below r²SCAN's, and its conduction-band bottom 0.26 eV above r²SCAN's, whose gap is 3.64 eV with the supercell's settings. These values leave out spin–orbit coupling, which narrows the ground state's gap by 0.02 eV. Unless it is said below, a deep level stays put while those edges move, so its depth changes by that edge's shift.", "Only the nearest neighbours are listed, so longer bonds may be left out.", "The remaining notes are on the crystal's structure and ground state.", "A real form can lie above another if it is made at high pressure or temperature. DFT can also misrank two forms, as r²SCAN puts rutile above anatase, and hcp Co above bcc.", "The gap of a halide in r²SCAN is typically 25 to 35% too narrow, by our tests."], "caution": "Some of these results are doubtful; see the notes after them.", "values": {"stable_charges": null, "transition_levels": null, "formation_energy_with_fermi_level_at_valence_band_top_eV": null, "formation_energy_with_fermi_level_in_mid_gap_eV": null}, "structure": {"cell": {"a": 5.056, "c": 8.594}, "sites": [["Sn", "4a", 0.0024, 0.0024, 0], ["F", "8b", 0.1349, 0.2789, 0.6569]], "relaxed_in": "r²SCAN", "starting_structure": "a calculated one from the Materials Project"}, "ground_state": {"method": "r²SCAN", "program": "our DFT code", "energy_above_hull_meV_per_atom": 8, "magnetic_order": "none"}, "notes_on_the_results": {"notes": ["The defect's levels aren't settled, since at a charge of 0 and −1 the whole cell rearranged. Started from the same rearrangement, the perfect supercell gains nothing that matters in PBEsol, so the rearrangement is the defect's own, and reaches too far for this cell.", "The study goes on without counting those runs of the defect, so none of the numbers below is settled. That leaves no calculated state at a charge of 0, though one there may be stable. It may lie far lower, so any formation energy below may be far too high, and any charge beyond those that were calculated is a guess. As the Fermi level rises through the gap, the defect's charge goes from 0 to −1, then −2. (0/−1) isn't settled: at a charge of 0, a state that holds its hole may be missing. (−1/−2) lies 1.88 eV above the valence-band top and 2.33 eV below the conduction-band bottom: its hole traps itself on a single Sn (one with 5 F neighbours). That comes from the closed shell's own orbital, counted from the band edge, which avoids the self-interaction that spreads such a carrier. This level moves with that edge, so HSE06's shift is no part of its depth. It isn't known whether the defect can turn positive.", "At a charge of −2, one F atom nearby moves 1.1 Å away from the site, and then has 2 Sn at 2.16 to 2.42 Å, while 5 other F atoms move 0.6 to 1.1 Å away from the site. At a charge of −1 the defect has the trapped hole. 52% of its orbital is on one Sn, with 28% in all on three F nearby. The Sn's 5 bonds to F, of 2.10 to 2.42 Å, shorten by between 0.08 and 0.34 Å. The Sn moves 0.19 Å relative to those neighbours.", "Formation energy, not settled: 0.97 eV with the Fermi level in mid-gap (3.19 eV or less at the valence-band top and −3.23 eV at the conduction-band bottom), under the conditions of growth that favour the defect most, with a chemical potential, counted from the element at 0 K, of −0.35 eV for Sn, in equilibrium with solid Sn₇F₁₆ (structure by analogy). Under the conditions that favour it least, it costs 0.35 eV more. Where the energy is below zero, the defect would form until it had moved the Fermi level.", "At a charge of −1 the defect can capture an electron from the conduction-band bottom, which frees 2.33 eV. Its luminescence isn't settled, since its levels aren't, so these numbers are only for information. The atoms then move, by 4.1 amu^½ Å in mass-weighted distance, and give 1.58 eV to phonons, so the emission peaks at 0.74 eV. Of that relaxation, 0.54 eV is the correction for the cell's size, mostly for the ions' polarisation beyond it. The motion and its forces are only those within the cell. By the forces that set off that motion, the phonons' mean energy is 47 meV, and so the Huang–Rhys factor is 33. That makes the band 0.64 eV wide at half its height in the cold, and 0.76 eV at 300 K. The two states' parabolas cross 0.09 eV up, which is the classical barrier to capture without light. Any error in HSE06's gap passes into these energies.", "At a charge of +2, 0 and −1 at least one starting structure didn't settle, or rearranged the whole cell, and is left out. At a charge of 0 or above, the vacancy's holes can bond the anions around it in many ways. So further starting structures brought those anions together, or moved one towards the empty site. The most promising new structures, if any, were also relaxed in r²SCAN, and count where it finds them clearly lower. A still lower one isn't ruled out.", "These further numbers aren't settled. States at a charge of 0 and −1 aren't counted, since the whole cell rearranged. If they are counted, then by r²SCAN's own states, at 0, −1 and −2, without the trapped one, (0/−2) lies 1.76 eV above the valence-band top, the metastable (0/−1) lies 1.80 eV below the conduction-band bottom and the uncounted state at a charge of −1 misses being stable by 0.64 eV.", "The remaining notes are on the crystal's structure and ground state.", "The crystal lies 8 meV per atom above another structure of this formula, one from our own calculations in space group Pbcn."], "on_the_method": {"known_error": "This sort of defect wasn't checked systematically, but donors' levels deeper than 0.1 eV were 0.4 eV from measured ones on average, and anion vacancies' 0.6 eV; formation energies were 0.5 eV off for Schottky and Frenkel pairs, nearly all in halides, and a like calculation of neutral oxygen vacancies was 0.8 eV off."}}, "run_times": {"this_property": ["Our DFT code, r²SCAN single point (12 atoms, 75 k-points): 8 s on 4 vCPUs (AMD EPYC).", "Our DFT code, HSE06 single point with band energies (12 atoms, 32 k-points, bands at 2 k-points): 26 s on 16 vCPUs (AMD EPYC).", "Our DFT code, r²SCAN single point with band energies (12 atoms, 108 k-points, bands at 4 k-points): 12 s on 4 vCPUs (AMD EPYC).", "Our DFT code, r²SCAN DFPT Γ-point phonons, permittivity and Born charges with their ground state (12 atoms, 75 k-points, further k-points of its own for the field's response): 33 s on 16 vCPUs (AMD EPYC).", "pydefect, finite-size charge corrections, 15 runs: 1 to 2 s each on 4 vCPUs, summing to 28 s.", "Its runs, timed or not, include those on the perfect crystal, and any on an element, but not those behind its hull of competing phases."]}}